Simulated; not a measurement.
{"formula": "Bi2MgSe4", "space_group": "Fd-3m", "property": "spin–orbit splittings at the band edges", "method": {"name": "r²SCAN with spin–orbit coupling", "program": "dft", "known_error": "In our tests on 11 semiconductors with no atom heavier than tellurium, r²SCAN's split-off energies were typically 5% under the measured ones (in Carrier and Wei, arXiv:cond-mat/0403409), while its gaps are usually too narrow, and its spin splittings have had only one test against measurement (Sakano et al., arXiv:1205.3005)."}, "notes": ["The bands, and so the gap, were made self-consistent with spin–orbit coupling, with no atom moved.", "The crystal has an inversion, which with time reversal keeps every level twofold, so no band's spins are split.", "The remaining notes are on the crystal's structure and ground state.", "Without spin–orbit coupling, the gap in r²SCAN+rVV10 of a compound of Pb, Bi or Po can be far wider than the real one, as it is in PbTe and Bi₂Te₃.", "With spin–orbit coupling a gap in r²SCAN+rVV10 is usually too narrow, so it needn't be nearer the real one than the gap without."], "values": {"r²SCAN_gap_without_the_coupling_eV": 1.59, "r²SCAN_gap_with_the_coupling_eV": 1.13, "valence_top_at": "X", "conduction_bottom_at": "Γ", "valence_spin_splitting_meV": 0, "valence_spin_splitting_coefficient_α_eV_Å": 0, "conduction_spin_splitting_meV": 0, "conduction_spin_splitting_coefficient_α_eV_Å": 0}, "structure": {"origin_choice": 2, "cell": {"a": 11.796}, "sites": [["Bi", "16c", 0, 0, 0], ["Mg", "8b", 0.375, 0.375, 0.375], ["Se", "32e", 0.2481, 0.2481, 0.2481]], "relaxed_in": "r²SCAN+rVV10", "starting_structure": "a calculated one from the Alexandria database"}, "ground_state": {"method": "r²SCAN+rVV10", "program": "dft", "energy_above_hull_meV_per_atom": 56, "magnetic_order": "none"}, "notes_on_the_results": {"notes": ["Without the coupling, neither edge is a threefold level that lies clear of the other bands, so no split-off energy is given."]}, "run_times": {"this_property": ["r²SCAN single point, 2 runs (14 atoms): 12 s (3×3×3 k-mesh) and 17 s (5×5×5 k-mesh) on 4 vCPUs (Intel Xeon).", "r²SCAN single point with band energies, 3 runs (14 atoms, 3×3×3 k-mesh): from 10 s (bands at 7 k-points) to 21 s (bands at 23 k-points) on 4 vCPUs (Intel Xeon), summing to 48 s.", "r²SCAN+SOC single point with band energies (14 atoms, 3×3×3 k-mesh, with a search for the band edges over many further k-points): 9 s on 16 vCPUs (AMD EPYC).", "Together these used 7.5 vCPU-minutes."]}}